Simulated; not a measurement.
{"formula": "Tb2Ti2O5S2", "space_group": "I4/mmm", "property": "orbital make-up of the electronic states", "method": {"name": "r²SCAN, with Löwdin's projections of the states", "program": "our DFT code", "known_error": "In our tests on 61 crystals, our DFT code and VASP agreed within 0.05 eV on a centre and 1 point on a share nine times in ten, but another choice of orbitals often changes a share by 10 to 60% of itself, and typically moves a centre by 0.1 eV, or by 0.3 for an early metal's d and 0.7 for a metal's p."}, "notes": ["Our DFT code projects the states on free atoms' orbitals, made orthogonal by Löwdin's method, and our own script averages over energy, so counts and shares are approximate.", "A shell's centre is the mean energy of the middle 80% of its filled states, over all its element's atoms, and its marks are the means around their 10% and 90% points. Its count includes its share of the bonds, so a formally empty shell has one too.", "What a shell has below the lowest energy that is counted, as in the 2s bands of N, O and F, is left out, so its count can be short.", "Energies are from the valence-band top, and states are counted down to −12 eV. A shell may have gaps between its marks, so its centre is a mean and needn't be a level. Weight in a distant band can pull a mark far out, and the centre too.", "The shares of the highest filled and the lowest empty state are means over any states that are degenerate with them. Those within 0.3 eV can differ, since a flatter band nearby can outweigh that state.", "The rest of the states lies in shells that aren't named, such as most elements' outer s, or in no orbital, as between the atoms. Most metals' empty p shells aren't projected on, so their neighbours' counts and shares take in part of that weight.", "The d shell of Tb is wide enough to take in part of the neighbours' states, so its weight in the filled states can be too high.", "The remaining notes are on the crystal's structure and ground state.", "Tb is calculated as trivalent, with its 4f electrons held in the core, so their moment and levels are left out. Its PAW file is pslibrary's, regenerated with an added f projector that was set by agreement with VASP.", "Tb's filled 4f level can really lie above the anions' bands, and narrow the gap greatly."], "values": {"filled_shells": {"Tb 5d": {"electrons_per_atom": 1.6, "centre_eV": -3.66, "lower_mark_eV": -9.9, "upper_mark_eV": -1.1}, "Ti 3d": {"electrons_per_atom": 2.0, "centre_eV": -4.93, "lower_mark_eV": -5.7, "upper_mark_eV": -3.0}, "O 2p": {"electrons_per_atom": 4.9, "centre_eV": -4.1, "lower_mark_eV": -5.6, "upper_mark_eV": -2.3}, "S 3p": {"electrons_per_atom": 4.7, "centre_eV": -1.77, "lower_mark_eV": -3.8, "upper_mark_eV": -0.6}}, "shares_within_0.3_eV_of_the_valence_band_top_percent": {"S 3p": 81, "O 2p": 9, "Tb 5d": 3, "Ti 3d": 1, "the rest": 5}, "shares_within_0.3_eV_of_the_conduction_band_bottom_percent": {"Ti 3d": 94, "O 2p": 3, "Tb 5d": 3}, "shares_of_the_highest_filled_state_percent": {"S 3p": 91, "O 2p": 4, "Tb 5d": 3, "the rest": 2}, "shares_of_the_lowest_empty_state_percent": {"Ti 3d": 97, "Tb 5d": 3}}, "structure": {"cell": {"a": 3.778, "c": 22.951}, "sites": [["Tb", "4e", 0, 0, 0.3339], ["Ti", "4e", 0, 0, 0.0783], ["O", "2a", 0, 0, 0], ["O", "8g", 0, 0.5, 0.099], ["S", "4e", 0, 0, 0.2046]], "relaxed_in": "r²SCAN", "starting_structure": "a measured one from the Crystallography Open Database"}, "ground_state": {"method": "r²SCAN", "program": "our DFT code", "energy_above_hull_meV_per_atom": 0, "magnetic_order_without_4f_moments": "none"}, "notes_on_the_results": {"notes": ["The remaining notes are on the crystal's structure and ground state.", "At its size, the gap in r²SCAN is typically 20 to 40% too narrow, by our tests, and can be under half the real one."]}, "run_times": {"this_property": ["Our DFT code, r²SCAN single point with density of states (11 atoms, 7×7×7 k-mesh, 15×15×15 k-mesh for the density of states): 17 s on 16 vCPUs (AMD EPYC)."]}}